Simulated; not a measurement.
{"series": "Capture at the levels of W_Cd in zinc-blende CdTe", "what_changes": "the charge", "about": "These values are gathered from the members' own records, and the series may have further members that aren't given here. A pair of members is compared in the methods that have both. The methods disagree on it if two put it in opposite orders, each by more than any stated margin, and it's otherwise too close to tell if one is within that margin. Signs are counted likewise. A percentage is null where the mean size is within the margin. Agreement between methods doesn't show that they're right.", "quantities": [{"quantity": "the level above the valence band, in eV", "methods_and_checks": ["DFT, in supercells of 120 to 224 sites, with the screened hybrid HSE06, r²SCAN with 1/ε∞ of exact exchange (DD-r²SCAN), the middle-range hybrid HISS and plain r²SCAN. Each has its own band edges and its own curves, along the line between the two charges' minima. A small v is a vacancy. HSE06's levels passed their lab check, missing 55 measured ones, mostly in Si, Ge and GaN, by 0.13 eV on average (10% of the gap), while HISS's and r²SCAN's failed it. HSE06's differences within a host missed by 0.14 eV, nearly their own mean size, its only three in oxides were about 0.4 eV too shallow, and no gate oxide or silicon nitride was checked."], "members": [{"member": "(+2/+1)", "HSE06": 0.76, "HISS": 0.75, "r²SCAN": 0.65}, {"member": "(+1/0)", "HSE06": 1.25, "DD-r²SCAN": 1.39, "HISS": 1.31, "r²SCAN": 1.13}]}, {"quantity": "the mean of the two charges' relaxation energies, in eV", "methods_and_checks": ["DFT, in supercells of 120 to 224 sites, with the screened hybrid HSE06, r²SCAN with 1/ε∞ of exact exchange (DD-r²SCAN), the middle-range hybrid HISS and plain r²SCAN. Each has its own band edges and its own curves, along the line between the two charges' minima. A small v is a vacancy. These missed their lab check: 20 in HSE06, mostly in GaN, were too large by 0.17 eV on average (53% of their mean), as an offset and not a factor, though changes within a host were good to 28%."], "members": [{"member": "(+2/+1)", "HSE06": 0.33, "DD-r²SCAN": 0.33, "HISS": 0.37, "r²SCAN": 0.28}, {"member": "(+1/0)", "HSE06": 0.27, "DD-r²SCAN": 0.27, "r²SCAN": 0.23}]}, {"quantity": "the classical barrier to capturing an electron, in eV, where the level is in the gap and the curves give one under 2.5", "methods_and_checks": ["DFT, in supercells of 120 to 224 sites, with the screened hybrid HSE06, r²SCAN with 1/ε∞ of exact exchange (DD-r²SCAN), the middle-range hybrid HISS and plain r²SCAN. Each has its own band edges and its own curves, along the line between the two charges' minima. A small v is a vacancy. These missed their lab check: half of 16 in HSE06 were 0.12 to 2.3 eV where the measured activation energy is under 0.09, so a high one doesn't show that the real capture is slow."], "members": [{"member": "(+2/+1)", "note": "HSE06's, DD-r²SCAN's, HISS's and r²SCAN's rest on an extended curve.", "r²SCAN": 0.07}, {"member": "(+1/0)", "note": "DD-r²SCAN's and HISS's rest on an extended curve.", "HSE06": 0.0, "DD-r²SCAN": 0.03, "HISS": 0.07, "r²SCAN": 0.04}]}, {"quantity": "the classical barrier to capturing a hole, in eV, where the level is in the gap and the curves give one under 2.5", "methods_and_checks": ["DFT, in supercells of 120 to 224 sites, with the screened hybrid HSE06, r²SCAN with 1/ε∞ of exact exchange (DD-r²SCAN), the middle-range hybrid HISS and plain r²SCAN. Each has its own band edges and its own curves, along the line between the two charges' minima. A small v is a vacancy. These missed their lab check: half of 16 in HSE06 were 0.12 to 2.3 eV where the measured activation energy is under 0.09, so a high one doesn't show that the real capture is slow."], "members": [{"member": "(+2/+1)"}, {"member": "(+1/0)", "note": "HSE06's, DD-r²SCAN's, HISS's and r²SCAN's rest on an extended curve."}]}]}